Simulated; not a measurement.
{"formula": "KCoPO4·H2O", "space_group": "Pc", "property": "Bader charges", "method": {"name": "r²SCAN+U (U = 2.3 eV on Co), with Bader's analysis of the density", "program": "our DFT code", "known_error": "In our tests on over 100 crystals, our DFT code's and VASP's mean charges of an element differed by 0.01 e in the median, and by about 0.3 e at most, in perchlorates, where our DFT code's match a calculation with all the electrons."}, "notes": ["Sites are numbered by element in the order of the structure's list, and are given only where an element's atoms differ by 0.05 e or more.", "A Bader charge is not an oxidation state: in a salt it's usually smaller, and in an alloy it also counts how the atoms share the space.", "Our own script averages the atoms' charges, and gives any maximum of the density on a bond between two like atoms of a non-metal or metalloid to those atoms.", "The remaining notes are on the crystal's structure and ground state.", "In our tests on oxides, the gap in r²SCAN with a U missed measured ones by 0.5 eV on average, and was about as often too wide as too narrow.", "r²SCAN+U can choose the wrong magnetic order, or give one to a crystal that really has none."], "caution": "The crystal's structure or ground state is in some doubt; see the notes after the results.", "structure": {"cell": {"a": 4.786, "b": 8.251, "c": 7.184, "beta": 128.95}, "sites": [["K", "2a", 0, 0.0443, 0], ["Co", "2a", 0.1202, 0.4853, 0.9952], ["H", "2a", 0.476, 0.3097, 0.8903], ["H", "2a", 0.6522, 0.2933, 0.1632], ["P", "2a", 0.5607, 0.2859, 0.5001], ["O", "2a", 0.215, 0.377, 0.2862], ["O", "2a", 0.4248, 0.2868, 1], ["O", "2a", 0.4915, 0.1062, 0.4958], ["O", "2a", 0.6452, 0.3695, 0.7266], ["O", "2a", 0.8676, 0.3127, 0.4892]], "relaxed_in": "r²SCAN+U (U = 2.3 eV on Co)", "starting_structure": "a calculated one from the Materials Project"}, "values": {"mean_charges_e": {"K": 0.88, "Co": 1.46, "H": 0.63, "P": 3.85, "O": -1.49}, "charges_of_unlike_sites_e": {"O1": -1.53, "O2": -1.26, "O3": -1.58, "O4": -1.54, "O5": -1.54}, "mean_basin_volumes_Å3": {"K": 19.7, "Co": 9.4, "H": 1.7, "P": 2.8, "O": 15.0}}, "ground_state": {"method": "r²SCAN+U", "program": "our DFT code", "energy_above_hull_meV_per_atom": 1, "magnetic_order": "antiferromagnetic"}, "notes_on_the_results": {"notes": ["The remaining notes are on the crystal's structure and ground state.", "The crystal's relaxation began in space group Pm with 20 atoms in the primitive cell, and didn't keep that symmetry."]}, "run_times": {"this_property": ["Our DFT code, r²SCAN+U single point with Bader charges (40 atoms, 96 k-points, spin-polarised): 4.5 min on 16 vCPUs (AMD EPYC)."]}}